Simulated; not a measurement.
{"formula": "Ag2CuF4", "space_group": "I4/mmm", "property": "altermagnetism and spin splitting", "method": {"name": "r²SCAN+U (U = 3 eV on Cu)", "program": "dft", "known_error": "Its classing of a given order agreed with a second analysis for all 137 antiferromagnets in our tests, so it is as sure as the calculated order and structure."}, "notes": ["In the calculated order, spins are opposed in all of the Cu–Cu pairs at 4.10 Å and in none at 5.80 Å. The real crystal's pattern can be another.", "The remaining notes are on the crystal's structure and ground state.", "In our tests on five chlorides and bromides, the gap in r²SCAN with a U was up to 1.5 eV too narrow. We have tested no fluoride, whose gap may be several eV too narrow.", "r²SCAN+U can choose the wrong magnetic order, or give one to a crystal that really has none.", "Where Cu is beyond divalent, the gap and the moments can be false: r²SCAN with a U gave both to LaCuO₃, whose films are paramagnetic metals (Wang et al., arXiv:2504.07369, 2025)."], "structure": {"cell": {"a": 4.101, "c": 11.484}, "sites": [["Ag", "4e", 0, 0, 0.3619], ["Cu", "2a", 0, 0, 0], ["F", "4c", 0, 0.5, 0], ["F", "4e", 0, 0, 0.1646]], "relaxed_in": "r²SCAN+U (U = 3 eV on Cu)", "starting_structure": "a calculated one from the Alexandria database"}, "values": {"is_altermagnet": false, "largest_spin_moment_within_a_sphere_μB": 0.79}, "ground_state": {"method": "r²SCAN+U", "program": "dft", "energy_above_hull_meV_per_atom": 57, "magnetic_order": "antiferromagnetic"}, "notes_on_the_results": {"notes": ["It isn't an altermagnet, since a translation takes one spin's atoms to the other's, which makes the two spins' bands the same at every k-point. None of the orders that were searched is one.", "The remaining notes are on the crystal's structure and ground state.", "The crystal lies 57 meV per atom above another structure of this formula, one from our own calculations in space group P2_1/c."]}}